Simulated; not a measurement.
{"formula": "Zr2Rh5Sn", "space_group": "Pbam", "property": "relaxed structure and formation energy", "method": {"name": "r²SCAN", "program": "dft", "known_error": "On alloys and other crystals with few anions or none in our tests, it missed measured formation enthalpies by 0.05 eV per atom and volumes by 1.5% on average. Its competing phases and elements may have used any of our builds. Put on one zero, their energies agreed within 0.13 meV per atom in nine of ten, but about one magnetic run in fifty ended in another state."}, "notes": ["A learned potential took the relaxation's first steps, and DFT finished it. No distortion of lower symmetry was looked for, except any that an order of spins or orbitals brings, so the crystal may be unstable against one.", "The values with spin–orbit coupling rest on a further run, with no atom moved. All the others leave it out.", "The hull is built from a list of measured and predicted phases of these elements, in the same method. Most of those were relaxed by a learned potential and then loosely by DFT, which in a few left the potential's cell as it was.", "In our tests the cohesive energies of 22 transition metals missed by 0.4 eV per atom on average, and a compound carries its elements' errors in proportion.", "The states at the Fermi level are averaged over about 0.1 eV.", "A label such as Rh1 counts that element's sites, in the structure's order.", "The formation energy is relative to ω-Zr (lower in r²SCAN than its usual form), fcc Rh and grey Sn.", "Our list of phases has no other structure of this formula, so none was compared.", "r²SCAN puts grey tin, the reference for Sn, about 0.1 eV per atom too far below white tin, the metal (against the real difference in Mehl et al., arXiv:2010.07168). So a metal's formation energy can be about 0.1 eV too high for each Sn atom, as our fit to measured intermetallics also finds, with a wide scatter. That changes its energy above the hull only where elemental Sn is a competing phase."], "values": {"formation_energy_eV_per_atom": -0.885, "energy_above_hull_meV_per_atom": 0, "cohesive_energy_eV_per_atom": 6.12, "band_gap_eV": 0.0, "states_at_fermi_level_per_eV_per_atom": 0.44, "unenhanced_sommerfeld_coefficient_mJ_per_K2_per_mol_of_atoms": 1.03, "density_g_per_cm3": 10.59, "volume_Å3_per_atom": 15.98, "magnetic_order": "none", "formation_energy_with_spin_orbit_eV_per_atom": -0.881, "band_gap_with_spin_orbit_eV": 0.0, "states_at_fermi_level_with_spin_orbit_per_eV_per_atom": 0.44, "dimensions_of_bonding": 3, "is_polar": false, "nearest_neighbours_Å": {"Rh–Sn": 2.68, "Zr–Rh": 2.7}, "neighbours": {"Zr": "10 Rh at 2.70 to 2.94 Å and 2 Sn at 3.14 Å [cuboctahedron]", "Rh1": "4 Zr at 2.79 Å, 2 Sn at 2.80 Å and 6 Rh (2 at 2.81 and 4 at 2.93 Å) [cuboctahedron]", "Rh2": "2 Sn at 2.68 Å, 4 Zr (2 at 2.70, 1 at 2.91 and 1 at 2.94 Å) and 6 Rh (2 at 2.88, 2 at 2.93 and 2 at 2.94 Å) [cuboctahedron]", "Rh3": "4 Zr (2 at 2.75 and 2 at 2.78 Å), 1 Sn at 2.77 Å and 7 Rh at 2.80 to 2.94 Å [cuboctahedron]", "Sn": "8 Rh (4 at 2.68, 2 at 2.77 and 2 at 2.80 Å) and 4 Zr at 3.14 Å [cuboctahedron]"}, "shortest_distances_of_other_pairs_Å": {"Zr–Zr": 3.69}, "lowest_mixture_of_other_formulas": [{"formula": "ZrRh3", "space_group": "Pm-3m", "share_of_atoms": 0.5, "formation_energy_eV_per_atom": -0.74, "structure_is_from": "the Materials Project"}, {"formula": "Rh2ZrSn", "space_group": "I4/mmm", "share_of_atoms": 0.5, "formation_energy_eV_per_atom": -0.837, "structure_is_from": "OQMD"}], "energy_above_that_mixture_meV_per_atom": -96}, "structure": {"cell": {"a": 5.605, "b": 11.075, "c": 4.119}, "sites": [["Zr", "4g", 0.184, 0.1416, 0], ["Rh", "2b", 0, 0, 0.5], ["Rh", "4g", 0.2059, 0.3851, 0], ["Rh", "4h", 0.0584, 0.7483, 0.5], ["Sn", "2d", 0, 0.5, 0.5]], "relaxed_in": "r²SCAN", "before_relaxation": {"source": "a calculated one from the Alexandria database", "space_group": "Pbam", "cell": {"a": 5.66, "b": 11.197, "c": 4.14}, "sites": [["Zr", "4g", 0.1856, 0.1412, 0], ["Rh", "2b", 0, 0, 0.5], ["Rh", "4g", 0.2068, 0.3848, 0], ["Rh", "4h", 0.0568, 0.7485, 0.5], ["Sn", "2d", 0, 0.5, 0.5]]}}, "notes_on_the_results": {"notes": ["The relaxed crystal is itself among the listed phases, one from Alexandria.", "No lower state came from starting with parallel spins."]}, "run_times": {"relaxation_and_ground_state": ["The learned potential PET-MAD, first guess at the structure, which DFT may not use (16 atoms): 15 s on 4 vCPUs (AMD EPYC).", "r²SCAN single point, 2 runs (16 atoms): 28 s (140 k-points, light settings) and 40 s (32 k-points, spin-polarised) on 4 vCPUs (Intel Xeon).", "r²SCAN single point, 3 runs (16 atoms): from 12 s (140 k-points, spin-polarised, light settings) to 27 s (378 k-points) on 16 vCPUs (Intel Xeon), summing to 64 s.", "r²SCAN relaxation (16 atoms, 168 k-points, 5 steps): 19 s on 16 vCPUs (Intel Xeon).", "r²SCAN single point with band energies (16 atoms, 180 k-points, bands at 170 k-points): 22 s on 16 vCPUs (Intel Xeon).", "r²SCAN single point with density of states (16 atoms, 105 k-points, 840-point k-mesh for the density of states): 20 s on 16 vCPUs (Intel Xeon).", "r²SCAN+SOC single point with density of states (16 atoms, 105 k-points, 840-point k-mesh for the density of states): 2.2 min on 16 vCPUs (Intel Xeon).", "Together these used 74 vCPU-minutes."]}}